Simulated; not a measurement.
{"formula": "Y4GeTe4", "space_group": "C2/m", "property": "point defect", "of": {"defect": "interstitial Y"}, "method": {"name": "r²SCAN+rVV10 supercell at one k-point, searched from several starting structures in PBEsol, corrected for its size, and set against HSE06's band edges", "program": "VASP 6.6.1, with our DFT code for the band edges and the permittivity, and pydefect 0.10.1 for the correction", "known_error": "This sort of defect wasn't checked systematically, but donors' levels deeper than 0.1 eV were 0.4 eV from measured ones on average, and anion vacancies' 0.6 eV; formation energies were 0.5 eV off for Schottky and Frenkel pairs, nearly all in halides, and a like calculation of neutral oxygen vacancies was 0.8 eV off; those tests had no host whose gap r²SCAN closes."}, "notes": ["Charges from +3 to +1 were calculated, in a supercell of 54 atoms whose images lie 11.3 Å apart. There, at one mean-value k-point, away from Γ, VASP relaxed six defect structures with PBEsol, and then, with r²SCAN+rVV10, the best at each charge that the defect held. A relaxation stops, often at its first step in the second functional, once it is predicted to gain under 4 meV more in the first or 8 meV in the second, and that gain is counted. One that runs out of steps may have up to 50 meV left. The size correction (after Kumagai and Oba) uses a static permittivity of 17 to 24 by axis, from our DFT code's perturbation theory with r²SCAN. That functional gives this crystal next to no gap, so the permittivity is a rough one, from a coarse k-mesh that avoids the points of high symmetry."], "caution": "Some of these results are doubtful; see the notes after them.", "structure": {"cell": {"a": 14.326, "b": 4.29, "c": 10.53, "beta": 120.02}, "sites": [["Y", "4i", 0.1922, 0, 0.2917], ["Y", "4i", 0.4102, 0, 0.0944], ["Ge", "2a", 0, 0, 0], ["Te", "4i", 0.1945, 0, 0.7979], ["Te", "4i", 0.3987, 0, 0.5952]], "relaxed_in": "r²SCAN+rVV10", "starting_structure": "a guess, made by putting other elements into another crystal's structure, and relaxing or resizing it with learned potentials"}, "values": {"host_band_gap_eV": 0.17, "stable_charges": [3, 2, 1, 0], "further_charges_may_be_stable": true, "transition_levels": [{"charges": "+3/+2", "above_valence_band_eV": 0.1, "below_conduction_band_eV": 0.07, "kind": "shallow donor"}, {"charges": "+2/+1", "above_valence_band_eV": 0.14, "below_conduction_band_eV": 0.03, "kind": "shallow donor"}, {"charges": "+1/0", "above_valence_band_eV": 0.17, "below_conduction_band_eV": 0.01, "kind": "shallow donor"}], "formation_energy_with_fermi_level_at_valence_band_top_eV": {"+3": -1.09, "+2": -0.99, "+1": -0.84, "0": -0.68}, "formation_energy_with_fermi_level_in_mid_gap_eV": -0.83, "growth_for_these_energies": {"favours_the_defect": "most", "chemical_potentials_from_elements_at_0_K_eV": {"Y": -1.8}, "in_equilibrium_with": ["solid Y₅GeTe₅ from Alexandria", "solid Y₃GeTe₂ (structure by analogy)"]}, "opposite_growth": {"chemical_potentials_from_elements_at_0_K_eV": {"Y": -2.23}, "in_equilibrium_with": ["elemental Ge", "solid Y₂Te₃ from the Materials Project"], "adds_to_formation_energy_eV": 0.43}}, "ground_state": {"method": "r²SCAN+rVV10", "program": "our DFT code", "energy_above_hull_meV_per_atom": 0, "magnetic_order": "none"}, "notes_on_the_results": {"notes": ["Its formation energy is below zero at every Fermi level, so either the crystal takes up this defect in bulk, or a competing phase that would limit it isn't listed.", "Aligned by the mean electrostatic potential, HSE06's valence-band top lies 0.13 eV below r²SCAN+rVV10's, and its conduction-band bottom 0.05 eV above r²SCAN+rVV10's, whose gap is 0.00 eV with the supercell's settings. Since its bands meet or nearly do, r²SCAN+rVV10's edges needn't be the same states as HSE06's, so whatever rests on them is rough. Spin–orbit coupling is left out, and may narrow that gap by up to a few tenths of an eV. Unless it is said below, a deep level stays put while those edges move, so its depth changes by that edge's shift.", "The level (+3/+2) is shallow: no deeper state of its electron was found by a search that began in PBEsol, and a hydrogen-like model with a calculated band mass of 0.25 free-electron masses binds it by roughly 0.071 eV. The level (+2/+1) is shallow: no deeper state of its electron was found by a search that began in PBEsol, and a hydrogen-like model with a calculated band mass of 0.25 free-electron masses binds it by roughly 0.032 eV. The level (+1/0) is shallow: no supercell had that charge, and a hydrogen-like model with a calculated band mass of 0.25 free-electron masses binds it by under 0.01 eV.", "At a charge of +3, it has 6 Te at 3.05 Å.", "From its element at 0 K, whatever else that would form, it costs 1.80 eV less.", "No run was made at a charge of 0, so a deeper state there isn't ruled out. No run was made at a negative charge, since the search stops where PBEsol shows no level of the defect's own for more electrons, so such a state isn't ruled out.", "The level (+3/+2) lies so near the valence-band top that the charge +3 may not be stable. Only its likeliest places were calculated, so a lower one may have been missed. With so narrow a gap in r²SCAN the bands are far from parabolic, so the band mass is rough, and so is a shallow level's depth. Only the nearest neighbours are listed, so longer bonds may be left out.", "The remaining notes are on the crystal's structure and ground state.", "The ground state's bands, in r²SCAN+rVV10, touch or overlap only slightly, and that functional can close a real gap."]}, "run_times": {"this_property": ["Our DFT code, r²SCAN single point (9 atoms, 36 k-points): 16 s on 4 vCPUs (Intel Xeon).", "Our DFT code, r²SCAN single point (9 atoms, 300 k-points): 16 s on 16 vCPUs (Intel Xeon).", "Our DFT code, r²SCAN single point with band energies, 2 runs (9 atoms, 180 k-points): 9 s (bands at 27 k-points) and 21 s (bands at 233 k-points) on 16 vCPUs.", "Our DFT code, r²SCAN single point with band energies (9 atoms, 81 k-points, bands at 4 k-points): 22 s on 4 vCPUs (Intel Xeon).", "Our DFT code, HSE06 single point with band energies, 2 runs (9 atoms, 81 k-points, bands at 5 k-points): 3.5 to 4.8 min each on 16 vCPUs.", "Our DFT code, r²SCAN DFPT permittivity and Born charges with their ground state (9 atoms, 30 k-points): 2.5 min on 16 vCPUs (Intel Xeon).", "Our DFT code, r²SCAN DFPT Γ-point phonons with their ground state (9 atoms, 30 k-points): 4.7 min on 16 vCPUs (AMD EPYC).", "pydefect, finite-size charge corrections, 7 runs: 2 to 3 s each on 4 vCPUs, summing to 19 s.", "Its runs, timed or not, include those on the perfect crystal, and any on an element, but not those behind its hull of competing phases."]}}